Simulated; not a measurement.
{"formula": "MgZnRhO4", "space_group": "Imma", "property": "surface energy and work function", "of": {"face": "(0 1 1)", "termination": "half a plane of Rh, with Zn at 0.54 Å beneath it as cut"}, "method": {"name": "r²SCAN on a slab", "program": "dft", "known_error": "In our r²SCAN tests on four faces of Fe and Ni, work functions were 0.25 to 1.0 eV too low, and Fe's mean surface energy matched measurement; other magnets' are untested."}, "notes": ["The slab was started in the crystal's magnetic order, and no other was tried at the face.", "The surface stress is rough: in our test on one face of a metal, it went from 0.8 to 1.9 N/m with the mesh and the thickness.", "The moments are sizes, for each element's outermost atoms, however deep those lie. Each is within a sphere whose radius is about 0.4 of its atom's shortest bond, so a change in that bond at the face changes the value by that alone.", "The cut leaves half of one plane on each side, and a face that ends in a whole plane can have very different values.", "The cut breaks 9.8 Rh–O (1.97 to 2.03 Å) and 6.6 Zn–O (1.93 Å) bonds per nm², for the two new faces together.", "The slab is bare and stoichiometric. A learned potential (PET-OMat) chose its cut and starting positions, from which r²SCAN relaxed it. A reconstruction may have been missed, and no other thickness was tried.", "The remaining notes are on the crystal's structure and ground state.", "Without a U, r²SCAN can turn an insulating oxide or halide with moments into a metal.", "r²SCAN can give a metal moments that are too large, or that the real one lacks, and can choose the wrong order."], "caution": "Some of these results are doubtful; see the notes after them.", "values": {"surface_energy_J_per_m2": 2.14, "work_function_eV": 4.47, "tensile_surface_stress_averaged_over_directions_N_per_m": -1.9, "outer_atoms_move_out_from_slab_middle_A": {"Rh": -0.07}, "moment_within_spheres_of_topmost_atoms_μB": {"Rh": 0.16}, "their_moment_within_spheres_in_the_crystal_μB": {"Rh": 0.51}}, "structure": {"cell": {"a": 5.886, "b": 6.082, "c": 8.403}, "sites": [["Mg", "4c", 0.25, 0.25, 0.25], ["Zn", "4e", 0, 0.25, 0.6413], ["Rh", "4a", 0, 0, 0], ["O", "8h", 0, 0.0172, 0.2339], ["O", "8i", 0.2278, 0.25, 0.0025]], "relaxed_in": "r²SCAN", "starting_structure": "a calculated one from the Alexandria database", "slab": {"atoms": 84, "thickness_A": 14.8, "surface_cell": {"a": 5.89, "b": 10.37, "gamma": 90.0}}}, "ground_state": {"method": "r²SCAN", "program": "dft", "energy_above_hull_meV_per_atom": 15, "magnetic_order": "antiferromagnetic", "kind_of_order_is_decided_in_this_method": false}, "notes_on_the_results": {"notes": ["Another cut of this face gives 2.23 J/m², as the mean of its two sides.", "Another cut of this face, which the learned potential puts about as low or lower, wasn't calculated to the end or failed a check.", "The remaining notes are on the crystal's structure and ground state.", "The magnetic order is undecided, since the lowest states are too close to rank with confidence.", "The ground state leaves out spin–orbit coupling, which is strong on Rh, and can change or remove the moments, and with them the order and any gap."]}, "run_times": {"this_property": ["The learned potential PET-OMat, first guess at the structure, which DFT may not use (14 atoms): 10 s on 4 vCPUs (AMD EPYC).", "The learned potential PET-OMat, screening and relaxations of candidate slabs, 3 runs (at most 96 atoms): from 3.8 min (1 face) to 6.6 min (12 faces) on 16 vCPUs (AMD EPYC), summing to 15 min.", "r²SCAN relaxation in a fixed cell, 7 runs (spin-polarised, cell with vacuum): from 1.7 min (42 atoms, 49 k-points, 6 steps) to 11 min (84 atoms, 25 k-points, 9 steps) on 16 vCPUs, summing to 38 min.", "r²SCAN single point, 14 runs (spin-polarised): from 48 s (14 atoms, 1,400 k-points) to 9.5 min (84 atoms, 60 k-points, cell with vacuum) on 16 vCPUs, summing to 49 min.", "r²SCAN single point with band energies (84 atoms, 49 k-points, bands at 20 k-points, spin-polarised, cell with vacuum): 22 min on 16 vCPUs (Intel Xeon).", "Together these used 33 vCPU-hours.", "These runs were for 7 cuts of its faces together."]}}